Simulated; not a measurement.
{"title": "Diffusion of Ir through NiSi, by Si vacancies", "series": ["Guests in NiSi, on the Si site", "Ir in silicides, on a non-metal's site"], "method": "Plane-wave PAW DFT in our DFT code, in a neutral periodic cell of the ideal crystal, of fixed size, at 0 K, with no zero-point energy or spin–orbit coupling. The learned potential PET-MAD-S 1.6 proposed starting structures, and gives none of the values. r²SCAN relaxed them with quicker settings: a 2×2×2 k-mesh, a smearing of 0.2 eV, coarser grids, larger cores for a host's late metals, and plane waves that fade out around 390 eV. r²SCAN's energies are single points at those structures, on a 6×6×6 mesh (interpolated from a coarser one) with that cutoff at 570 eV and a search for lower electronic and magnetic states, and are extrapolated from a smearing of 0.1 eV to none. PBEsol, RPBE and optB86b-vdW gave single points on the coarse mesh, with spin only where r²SCAN has moments and with those structures stretched to each one's own lattice, and take r²SCAN's correction for the mesh.", "search": "The potential found 42 forms and tried 131 paths between them. r²SCAN then made 36 relaxations, screened the saddles that could matter by single points, and made 29 climbing-image elastic bands, from bent starts. No saddle's vibrations were calculated. The search allows one vacancy, within 4.8 Å of the guest, and at most one host atom on a wrong site, so it leaves out clusters of vacancies. This is diffusion through the perfect lattice, while in a real film grain boundaries are often much faster.", "definitions": "The migration barrier is the highest saddle of the lowest path found on which the guest can travel without end, over the defect's lowest form. The pair has to travel as a whole, so the vacancy must also get round the guest, or leave it and come back. A binding energy is positive where the two attract. The activation energies are the highest saddle over the lone guest on its site, with and without the cost of making the vacancy, and hold at low temperature while few guests are paired. But where a vacancy costs less than the binding energy, most guests on these sites are paired in equilibrium, so the one with equilibrium vacancies counts from the pair, and equals the migration barrier. Clusters aren't allowed for. A guest that prefers another sort of site has to pay that difference too. A removed host atom goes to a reservoir at either of two limits. Each is where the host meets that pure element (face-centred cubic Ni; diamond-cubic Si) or, if that comes first, where the other element's vacancies cost nothing. Each method has its own limits, which are named as in r²SCAN. These are outer bounds, which ignore antisites, the host's other compounds and any that the guest would form. A relaxation volume is by how much the defect would swell the crystal at a fixed shape (which the bulk modulus also assumes), and directions are on the conventional cell's three axes.", "known_errors": "Against measurements, the main method's activation energies with equilibrium vacancies, taken at a pure element's chemical potential or midway between the two and not at these records' narrower limits, were 51% off on average (2.25 eV, and at worst 101% too high, for Mo in MoSi₂) for 10 cases in TiC, ZrC, NbC, NiAl, MoSi₂, TiSi₂, CoSi₂ and TiN, and 9 were too high. That misses our mark for the values. The other functionals erred alike. The cell's size and the search's limits explain a part. The rest, which wasn't tested, is probably that real samples are off stoichiometry, and diffuse by clusters of defects or along boundaries. So diffusion in a real film may be many decades faster. The barrier wasn't checked apart from the other terms. In tests, a final mesh 1.6 times as dense moved 9 barriers by 0.01 eV on average (0.4% of their size, and 0.03 eV at most), and 21 vacancies' formation energies by 0.03 eV on average (1.4% of their size, and 0.13 eV at most). Cells of twice the size moved 14 barriers by 0.09 eV on average (3.0% of their size, and 0.39 eV at most), and 12 vacancies' formation energies by 0.07 eV on average (2.3% of their size, and 0.29 eV at most). VASP in our DFT code's place moved 7 barriers by 0.01 eV on average (0.3% of their size, and 0.02 eV at most), and 4 vacancies' formation energies by 0.01 eV on average (0.3% of their size, and 0.02 eV at most). The search can miss a lower path or form. Of 53 routes that a test searched again, twice as hard and with other potentials, 4 ended with a saddle or a resting form over 0.1 eV lower, and 2 with one that much higher, by up to 23% of the barrier. Binding energies are less sure in proportion. The denser mesh moved 7 of them by 0.03 eV on average (9% of their size, and 0.06 eV at most), and the larger cells moved 10 by 0.04 eV (10%, and 0.14 eV at most).", "doubts": ["Some of these results are doubtful; see the notes after them."], "host": {"name": "NiSi", "structure": "MnP type", "space_group": "Pnma (62)", "r²SCAN lattice constants, Å": [5.113, 3.343, 5.57], "r²SCAN bulk modulus, GPa": 182, "supercell": "96 sites, at least 11.14 Å from their images", "formation energy, eV per atom": {"r²SCAN": -0.47, "PBEsol": -0.59, "RPBE": -0.46, "optB86b-vdW": -0.49}, "r²SCAN mean Bader charges, e": {"Ni": -0.52, "Si": 0.52}, "r²SCAN chemical potentials, in eV from the pure elements'": {"Ni-rich": {"Ni": 0.0, "Si": -0.95}, "Si-rich": {"Ni": -0.95, "Si": 0.0}}}, "values": {"migration barrier, eV": {"PBEsol": 1.52, "RPBE": 1.48, "optB86b-vdW": 1.49}, "vacancy's formation energy, eV": {"against pure Si": {"PBEsol": 2.08, "RPBE": 1.49, "optB86b-vdW": 1.74}, "Ni-rich": {"r²SCAN": 0.7, "PBEsol": 0.9, "RPBE": 0.56, "optB86b-vdW": 0.76}, "Si-rich": {"PBEsol": 2.08, "RPBE": 1.49, "optB86b-vdW": 1.74}}, "activation energy with equilibrium vacancies, eV": {"Ni-rich": {"PBEsol": 1.57, "RPBE": 1.48, "optB86b-vdW": 1.49}, "Si-rich": {"PBEsol": 2.76, "RPBE": 1.99, "optB86b-vdW": 2.3}}, "the path's highest hop that moves the guest": {"in which": "an atom of Ni moves 2.6 Å and the guest moves 2.6 Å", "its top over the lowest pair, eV": {"PBEsol": 1.38, "RPBE": 1.48, "optB86b-vdW": 1.41}}, "directions": "That barrier is for travel along [0 1 0] or any equivalent. A vacancy that goes further than 4.8 Å from the guest wasn't tried, and might open more directions at that barrier.", "migration barrier within the (1 0 0) plane or any equivalent (an upper bound), eV": {"r²SCAN": 1.76, "PBEsol": 1.69, "RPBE": 1.71, "optB86b-vdW": 1.72}, "migration barrier in all three dimensions (an upper bound), eV": {"r²SCAN": 2.08, "PBEsol": 1.93, "RPBE": 1.97, "optB86b-vdW": 1.97}}, "rates": {"about": "Each is log₁₀ of a rate in s⁻¹, as ν exp(−E/kT) with that functional's energy. ν is 2 THz, the frequency in a sine-shaped well of the limiting hop's r²SCAN height, length and mass. That leaves out the entropy and the number of equivalent hops, which can add two or more decades, and an error of 0.1 eV is 0.75 decades at 400 °C.", "one pair's passages over the highest saddle": {"100 °C": {"r²SCAN": -10.0, "PBEsol": -8.3, "RPBE": -7.7, "optB86b-vdW": -7.8}, "400 °C": {"r²SCAN": -0.1, "PBEsol": 0.9, "RPBE": 1.2, "optB86b-vdW": 1.1}, "800 °C": {"r²SCAN": 4.6, "PBEsol": 5.1, "RPBE": 5.3, "optB86b-vdW": 5.3}}}, "the lowest form, in r²SCAN": {"form": "The guest is on a site of Ni, 0.08 Å from its centre. Empty or shared site: Si (3.9 Å from the guest). An atom of Ni (2.6 Å from the guest) stands on a site of Si.", "guest's nearest atoms' distances, Å": {"Si": [2.32, 2.36, 2.36, 2.4, 2.42], "Ni": [2.61, 2.64, 2.71, 2.76, 2.77]}, "guest's Bader charge, e": -1.88, "guest's Bader volume, Å³": 20.5, "guest's moment, μB": 0.0, "relaxation volume, Å³": -1.5, "atoms around the guest (x y z from it, Å)": "Si -1.00 1.64 1.31; Si -1.81 -0.02 -1.51; Si -0.89 -1.80 1.25; Si 1.66 1.61 -0.64; Si 0.91 -0.06 2.24; Ni 1.82 -1.77 -0.58; Ni -2.54 -0.13 0.71; Ni -0.08 1.64 -2.16; Ni -0.09 -1.74 -2.15; Ni 2.65 0.05 0.78; Ni 0.00 3.25 0.00; Si 0.90 -0.08 -3.35"}, "the highest saddle, in r²SCAN": {"on a hop in which": "an atom of Ni moves 2.6 Å and the guest moves 2.6 Å", "guest's nearest atoms' distances, Å": {"Ni": [2.45, 2.46, 2.58, 2.59, 2.63, 2.69], "Si": [2.48, 2.48, 2.51, 2.79, 3.12]}, "guest's Bader charge, e": -0.93, "guest's Bader volume, Å³": 18.2, "guest's moment, μB": 0.0, "relaxation volume, Å³": -4.2}, "path": {"about": "Energies here are r²SCAN's with the quicker settings, over form A, which is the lowest with the final ones. These hops can be repeated without end, and each round advances the guest by 1.67 Å along [0 1 0] on average.", "forms": {"A": {"energy, eV": 0.0, "form": "The guest is on a site of Ni, 0.08 Å from its centre. Empty or shared site: Si (3.9 Å from the guest). An atom of Ni (2.6 Å from the guest) stands on a site of Si."}, "B": {"energy, eV": 0.2, "form": "The guest is on a site of Ni, 0.09 Å from its centre. Empty or shared site: Si (2.2 Å from the guest). An atom of Ni (2.6 Å from the guest) stands on a site of Si."}, "C": {"energy, eV": 0.09, "form": "The guest is on a site of Ni, 0.05 Å from its centre. Empty or shared site: Si (2.4 Å from the guest). An atom of Ni (2.5 Å from the guest) stands on a site of Si."}, "D": {"energy, eV": 1.3, "form": "The guest is on a site of Ni, 0.18 Å from its centre. Empty or shared sites: Si (2.5 Å from the guest), Si (2.5 Å from the guest). An atom of Ni (2.5 Å from the guest) stands on a site of Si. An atom of Si lies off the sites, 2.22 Å from the guest."}, "E": {"energy, eV": 1.16, "form": "The guest is on a site of Si, 0.41 Å from its centre. Empty site: Si (4.0 Å from the guest)."}}, "hops": [{"from": "A", "to": "B", "in which": "an atom of Si moves 2.39 Å", "top, eV": 0.93}, {"from": "B", "to": "C", "in which": "an atom of Ni moves 2.56 Å and an atom of Ni moves 2.44 Å", "top, eV": 1.08}, {"from": "C", "to": "D", "in which": "an atom of Si moves 1.81 Å", "top, eV": 1.49}, {"from": "D", "to": "C", "in which": "an atom of Si moves 1.81 Å", "top, eV": 1.49}, {"from": "C", "to": "E", "in which": "the guest moves 2.45 Å and an atom of Ni moves 2.38 Å", "top, eV": 1.36}, {"from": "E", "to": "B", "in which": "an atom of Ni moves 2.6 Å and the guest moves 2.6 Å", "top, eV": 1.66}, {"from": "B", "to": "A", "in which": "an atom of Si moves 2.39 Å", "top, eV": 0.93}]}, "notes_on_the_results": {"doubts": ["The host's atoms are arranged otherwise in the lowest pair than round the lone vacancy. The other methods take r²SCAN's choice for each, which may itself make their binding energies differ."]}, "run_times": ["r²SCAN relaxation of the perfect supercell, in our DFT code (96 atoms): 26 s on 16 vCPUs (AMD EPYC).", "r²SCAN single points at the full cutoff, on the fine mesh with a search for lower electronic states, and on the coarse mesh, in our DFT code, 14 runs (95 to 96 atoms): 920 to 3,452 s each on 16 vCPUs (AMD EPYC, Intel Xeon).", "single points in PBEsol, RPBE, optB86b-vdW, in our DFT code, 4 runs (95 to 96 atoms): 137 to 2,721 s each on 8 vCPUs (AMD EPYC, Intel Xeon).", "relaxations of a reference crystal or molecule in each functional, in our DFT code, 8 runs (1 to 8 atoms): 8 to 144 s each on 8 vCPUs (AMD EPYC).", "a search for forms and paths with the learned potential PET-MAD-S 1.6, which only proposes structures (95 atoms): 1,481 s on 8 vCPUs (AMD EPYC).", "a stretch of the search for the lowest path, which is many r²SCAN relaxations and elastic bands, in our DFT code, 3 runs (95 atoms): 1,490 to 3,013 s each on 16 vCPUs (AMD EPYC, Intel Xeon).", "a search for single sites' forms with the learned potential PET-MAD-S 1.6, which only proposes structures, 2 runs (95 to 96 atoms): 50 to 268 s each on 4 vCPUs (Intel Xeon).", "r²SCAN relaxations of one site, in our DFT code, 2 runs (95 to 96 atoms): 70 to 129 s each on 8 vCPUs (AMD EPYC)."]}